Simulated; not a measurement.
{"formula": "CrN", "space_group": "Fm-3m", "property": "the elastic constants, and the bulk, shear and Young's moduli", "method": {"name": "small strains, starting from the crystal as relaxed in SCAN", "program": "VASP 6.6.1", "run_in": "SCAN", "as_run": ["VASP strained the relaxed crystal, in SCAN."], "in_general": "The cell is strained slightly along each independent direction, its atoms are relaxed, and the elastic constants are read from the stresses, in the ground state's own method and magnetic order. The moduli are Hill's means for a dense polycrystal at 0 K. They say how a perfect crystal gives at first, and nothing of when it yields or breaks. Our DFT code, VASP or ABINIT gives the forces and stresses, and our own scripts fit the constants to them. Outside our DFT code they also relax the atoms, and they correct VASP's stress for its cutoff."}, "notes": ["VASP strained the relaxed crystal, in SCAN."], "values": {"bulk_modulus_in_GPa": 282, "shear_modulus_in_GPa": 205, "Young's_modulus_in_GPa": 496}, "structure": {"cell": {"a": 4.139}, "sites": [["Cr", "4a", 0, 0, 0], ["N", "4b", 0.5, 0.5, 0.5]], "relaxed_in": "SCAN", "starting_structure": "a measured one from the Crystallography Open Database"}, "notes_on_the_results": {"notes": ["Elastic constants in GPa (atoms relaxed under strains of about 1%, averaged over magnetic domains): C₁₁ = 645, C₁₂ = 99.7, C₄₄ = 170.", "A polycrystal, by Hill's mean: bulk modulus 282 GPa, shear modulus 205 GPa, Young's modulus 496 GPa, Poisson's ratio 0.21."]}, "run_times": {"this_calculation": ["The learned potential PET-OMat, finite-difference Hessian to precondition DFT's relaxation, 7 runs (8 atoms): 9 to 10 s each on 4 vCPUs (AMD EPYC), summing to 67 s.", "VASP, SCAN relaxation in a fixed cell for the elastic constants, 7 runs (8 atoms, 700 k-points, spin-polarised): from 19 min (5 steps) to 57 min (6 steps) on 16 vCPUs, summing to 4.4 h.", "Together these used 70 vCPU-hours."]}}